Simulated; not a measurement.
{"formula": "Sc6MgSn", "space_group": "P4/mmm", "property": "electric field gradients and quadrupole couplings", "method": {"name": "r²SCAN", "program": "dft", "known_error": "In our tests on 74 crystals, none a known magnet or with a U, 83 quadrupole couplings lay typically 10% from the measured ones, but small ones can be far off, and in four salts with nearly degenerate d orbitals Fe's Mössbauer splittings were mostly 1.6 to 3 times too large."}, "notes": ["The gradients are for atoms at rest. Vzz is the tensor's principal value of largest size. A coupling is the size of eQVzz/h, for the isotope's tabulated quadrupole moment Q (Stone, IAEA, INDC(NDS)-0833, 2021). A site's number counts its element's sites in the structure's order.", "Spin–orbit coupling is left out, which can move the gradients at and beside Sn. In our tests it moved some heavy elements' by next to nothing, and Bi's in Bi₂Se₃ by over half.", "The gradients are those of the magnetic state, whose order, uneven filling of the orbitals or slight distortion can give a site a gradient or an asymmetry that the structure's symmetry forbids. Where it makes a site's atoms differ, the largest is given. An NQR line leaves out the hyperfine field of that order, which would split it.", "The remaining notes are on the crystal's structure and ground state.", "r²SCAN can give a metal moments that are too large, or that the real one lacks, and can choose the wrong order."], "caution": "Some of these results are doubtful; see the notes after them.", "values": {"sites": {"Sc1": {"Vzz_1e21_V_per_m2": -1.12, "asymmetry": 0.0, "Vzz_axis": "along c", "isotope": "45Sc", "quadrupole_coupling_size_MHz": 5.97, "highest_NQR_line_MHz": 1.28}, "Sc2": {"Vzz_1e21_V_per_m2": -2.82, "asymmetry": 0.0, "Vzz_axis": "along c", "isotope": "45Sc", "quadrupole_coupling_size_MHz": 15.0, "highest_NQR_line_MHz": 3.21}, "Sc3": {"Vzz_1e21_V_per_m2": -1.96, "asymmetry": 0.09, "Vzz_axis": "at right angles to c", "isotope": "45Sc", "quadrupole_coupling_size_MHz": 10.4, "highest_NQR_line_MHz": 2.24}, "Mg": {"Vzz_1e21_V_per_m2": -0.48, "asymmetry": 0.0, "isotope": "25Mg", "quadrupole_coupling_size_MHz": 2.32, "highest_NQR_line_MHz": 0.697}, "Sn": {"Vzz_1e21_V_per_m2": 0.8, "asymmetry": 0.0}}}, "structure": {"cell": {"a": 4.531, "c": 9.208}, "sites": [["Sc", "1a", 0, 0, 0], ["Sc", "1b", 0, 0, 0.5], ["Sc", "4i", 0, 0.5, 0.2554], ["Mg", "1c", 0.5, 0.5, 0], ["Sn", "1d", 0.5, 0.5, 0.5]], "relaxed_in": "r²SCAN", "starting_structure": "a calculated one from the Alexandria database"}, "ground_state": {"method": "r²SCAN", "program": "dft", "energy_above_hull_meV_per_atom": 34, "magnetic_order": "ferromagnetic"}, "notes_on_the_results": {"notes": ["At Mg and Sn, a coarser mesh of k-points may change the gradient by up to a quarter, or by 0.04 × 10²¹ V/m² where it is small."]}, "run_times": {"this_property": ["r²SCAN single point with electric field gradients, 2 runs (8 atoms, spin-polarised): 35 s (980 k-points) and 52 s (2,028 k-points) on 16 vCPUs (AMD EPYC)."]}}